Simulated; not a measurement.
{"formula": "V3O5F", "space_group": "Pmn2_1", "property": "band gap", "method": {"name": "HSE06, without phonons or spin–orbit coupling", "program": "dft", "known_error": "In our tests on seven magnetic oxides of Ti or V, HSE06's gap was 0.9 to 2.2 eV wider than the measured one."}, "notes": ["The least direct gap is taken within one spin.", "HSE06's band edges were sought on its k-mesh, at points where the ground state's bands lie at or near their edges, and where its own levels pointed to a narrower gap. So a place that symmetry doesn't fix is usually taken from those bands, and is only rough.", "HSE06 can hold up moments and open a false gap in a compound that is really a metal, as many with one d electron or a mixed valence are.", "Coordinates of k are in the reciprocal axes of the conventional cell.", "The remaining notes are on the crystal's structure and ground state.", "r²SCAN+U can choose the wrong magnetic order, or give one to a crystal that really has none."], "structure": {"cell": {"a": 2.986, "b": 4.541, "c": 13.613}, "sites": [["V", "2a", 0, 0.2031, 0], ["V", "2a", 0, 0.2118, 0.3139], ["V", "2a", 0, 0.2915, 0.6569], ["O", "2a", 0, 0.5162, 0.2242], ["O", "2a", 0, 0.5741, 0.5506], ["O", "2a", 0, 0.9275, 0.0883], ["O", "2a", 0, 0.9543, 0.4208], ["O", "2a", 0, 0.9727, 0.7559], ["F", "2a", 0, 0.5593, 0.8863]], "relaxed_in": "r²SCAN+U (U = 1 eV on V)", "starting_structure": "a calculated one from the Materials Project"}, "values": {"band_gap_eV": 1.37, "gap_type": "indirect", "valence_top_at": "near k = (0.32, 0.15, 0)", "conduction_bottom_at": "Γ", "least_direct_gap_eV": 1.51, "least_direct_gap_at": "near k = (0.26, 0.22, 0)", "sizes_of_the_largest_moments_within_atomic_spheres_μB": {"V": 1.44}}, "ground_state": {"method": "r²SCAN+U", "program": "dft", "energy_above_hull_meV_per_atom": 0, "band_gap_eV": 0.36, "magnetic_order": "ferromagnetic"}, "notes_on_the_results": {"notes": ["Both edges belong to the majority spin."]}, "run_times": {"this_property": ["HSE06 single point with band energies (18 atoms, 50 k-points, bands at 12 k-points, spin-polarised): 2.1 min on 16 vCPUs (AMD EPYC)."]}}